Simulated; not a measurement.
{"formula": "Rb2Cu2ZrSe4", "space_group": "C2/m", "property": "optical response and colour of a metal", "method": {"name": "r²SCAN+rVV10", "program": "dft", "known_error": "In our tests on 21 metals, its reflectance near 633 nm missed the measured one by 4 percentage points in the median, but by 19 to 28 in copper, TiN and AuAl₂, and in an earlier test by 38 in VN."}, "notes": ["The spectrum is that of independent particles, without local fields or spin–orbit coupling. The free electrons' damping isn't calculated, but taken as 0.1 eV. The transitions between bands are smeared by 0.1 eV, and their lifetimes, which would smooth peaks and dips, are left out.", "A reflectance is a flat surface's at normal incidence, and the colour is that of its mirror reflection in daylight. They and ε are means over polarisations. The film is free-standing and has that mean ε, and the sunlight is AM1.5G. The sphere is far smaller than the wavelength, and a value for a range is a mean over photon energy.", "r²SCAN+rVV10 puts the filled d bands of Cu too high, so any transitions from them begin too low, in a true metal by some tenths of an eV.", "The remaining notes are on the crystal's structure and ground state.", "r²SCAN+rVV10 puts Cu's and Ag's filled d levels too high, so such a compound's gap is typically 0.6 to 1.1 eV too narrow, and can close."], "caution": "Some of these results are doubtful; see the notes after them.", "structure": {"cell": {"a": 14.515, "b": 3.957, "c": 7.975, "beta": 108.38}, "sites": [["Rb", "4i", 0.1354, 0, 0.5615], ["Cu", "4i", 0.3188, 0, 0.0137], ["Zr", "2a", 0, 0, 0], ["Se", "4i", 0.1941, 0, 0.1738], ["Se", "4i", 0.4817, 0, 0.2238]], "relaxed_in": "r²SCAN+rVV10", "starting_structure": "a calculated one from the Alexandria database"}, "values": {"unscreened_plasma_energy_of_free_electrons_eV": null, "polarisation_of_plasmon_and_onset": "none, as they are those of the mean ε", "lowest_plasmon_eV": null, "interband_onset_eV": null, "reflectance_percent": {"450 nm": 24, "550 nm": 28, "633 nm": 34, "650 nm": 35}, "permittivity_at_633_nm": {"ε1": 6.1, "ε2": 7.9}, "interband_ε2": {"0.5 eV": 0.58, "0.75 eV": 0.29, "1 eV": 1.1, "1.25 eV": 1.2, "1.5 eV": 4.0, "2 eV": 7.5, "3 eV": 3.6, "5 eV": 6.6}, "colour_CIELAB": {"L*": 61, "a*": 4, "b*": 9, "C*": 10}, "sunlight_absorbed_by_an_opaque_piece_percent": 72, "daylight_through_a_10_nm_film_percent": 56, "width_of_hyperbolic_range_eV": 0.0, "absorption_of_a_small_sphere_in_water_um2_per_um3": {"400 to 700 nm": 12, "700 to 1350 nm": 1.5}, "mean_interband_ε2_from_800_to_2500_nm": 1.2}, "ground_state": {"method": "r²SCAN+rVV10", "program": "dft", "energy_above_hull_meV_per_atom": 0, "magnetic_order": "none"}, "notes_on_the_results": {"notes": ["In this method it is a semimetal, whose few free carriers depend on how the Fermi level is smeared. Their plasma energy comes out about 0.4 eV (0.6 along b, 0.3 at 34° from c and 0.2 at 52° from a), which is too rough to count as a value, and the plasmon gets none either.", "Up to 8 eV, the mean ε₂ of the transitions between bands has local peaks of 8.6 at 1.8 eV, 7.2 at 5.4 eV and 6.3 at 7.0 eV. It is already over 1 at 0.3 eV, the lowest energy that is looked at, so no onset is given. But it falls under 1 higher up. Counting only energies below 5 eV, it stays there longest from 0.37 eV, and that stretch ends at 0.98 eV.", "At 633 nm, by axis, ε is 1.8 + 13i at 4° from a, 7.8 + 2.2i nearly perpendicular to the ab plane and 8.8 + 8.0i along b. Depending on the polarisation, the reflectance runs from 23 to 45%, a contrast of 22 points.", "Between 0.5 and 5 eV, a small sphere of it in water absorbs with its most prominent peak at 2.80 eV, where its cross-section for each volume is 16 μm² per μm³ and ε is 2.5 + 4.7i for the polarisation that absorbs most. By 5 eV that cross-section has risen further, to 33. The sphere's plasmon needs ε₁ near −3.5 and a small ε₂.", "From 7.54 eV to 8 eV, the highest that is looked at, ε₁ is negative for one polarisation and positive for another, and that is the widest of several such stretches. But to count as hyperbolic it has to be larger in size than ε₂ in both, and no such range is 0.05 eV wide. Within that stretch it comes nearest at 7.86 eV, where ε is −1.2 + 6.2i along c and 1.0 + 5.2i perpendicular to the bc plane."]}, "run_times": {"this_property": ["r²SCAN+rVV10 single point with independent-particle optics (9 atoms, 288 k-points, 132 bands, k·p interpolation between the k-points): 76 s on 16 vCPUs (Intel Xeon)."]}}